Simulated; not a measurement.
{"formula": "FePd9Te2", "space_group": "P4/mmm", "property": "relaxed structure and formation energy", "method": {"name": "r²SCAN", "program": "dft", "known_error": "On magnetic metals in our tests, it missed measured formation enthalpies by 0.08 eV per atom and volumes by 2% on average. Its competing phases and elements may have used any of our builds. Put on one zero, their energies agreed within 0.13 meV per atom in nine of ten, but about one magnetic run in fifty ended in another state."}, "notes": ["A learned potential took the relaxation's first steps, and DFT finished it. No distortion of lower symmetry was looked for, except any that an order of spins or orbitals brings, so the crystal may be unstable against one.", "The values with spin–orbit coupling rest on a further run, with no atom moved and the spins started along c. All the others leave it out.", "The hull is built from a list of measured and predicted phases of these elements, in the same method. Most of those were relaxed by a learned potential and then loosely by DFT, which in a few left the potential's cell as it was.", "In our tests the cohesive energies of 22 transition metals missed by 0.4 eV per atom on average, and a compound carries its elements' errors in proportion.", "The states at the Fermi level are averaged over about 0.1 eV.", "A label such as Pd1 counts that element's sites, in the structure's order.", "Our list of phases has no other structure of this formula, so none was compared.", "r²SCAN can give a metal moments that are too large, or that the real one lacks, and can choose the wrong order."], "caution": "Some of these results are doubtful; see the notes after them.", "values": {"formation_energy_eV_per_atom": -0.157, "energy_above_hull_meV_per_atom": 83, "cohesive_energy_eV_per_atom": 4.0, "band_gap_eV": 0.0, "states_at_fermi_level_per_eV_per_atom": 0.78, "unenhanced_sommerfeld_coefficient_mJ_per_K2_per_mol_of_atoms": 1.85, "density_g_per_cm3": 11.0, "volume_Å3_per_atom": 15.96, "magnetic_order": "antiferromagnetic", "kind_of_order_is_decided_in_this_method": false, "net_moment_μB_per_formula_unit": 0.0, "formation_energy_with_spin_orbit_eV_per_atom": -0.15, "band_gap_with_spin_orbit_eV": 0.0, "states_at_fermi_level_with_spin_orbit_per_eV_per_atom": 0.78, "dimensions_of_bonding": 3, "is_polar": false, "nearest_neighbours_Å": {"Fe–Pd": 2.71, "Pd–Pd": 2.71, "Pd–Te": 2.83}, "neighbours": {"Fe": "12 Pd (8 at 2.71 and 4 at 2.83 Å) [cuboctahedron]", "Pd1": "8 Pd at 2.71 Å and 4 Fe at 2.83 Å [cuboctahedron]", "Pd2": "8 Pd (4 at 2.83 and 4 at 2.86 Å) and 4 Te at 2.91 Å", "Pd3": "4 Te at 2.83 Å and 8 Pd (4 at 2.86 and 4 at 2.90 Å)", "Pd4": "2 Fe at 2.71 Å, 8 Pd (2 at 2.71, 4 at 2.83 and 2 at 2.90 Å) and 2 Te at 2.86 Å", "Te": "12 Pd (4 at 2.83, 4 at 2.86 and 4 at 2.91 Å) [TePd₁₂ cuboctahedron]"}, "shortest_distances_of_other_pairs_Å": {"Fe–Fe": 4.0}, "lowest_mixture_of_other_formulas": [{"formula": "Fe2Pd7", "space_group": "Fmmm", "share_of_atoms": 0.375, "formation_energy_eV_per_atom": -0.157, "structure_is_by_analogy": true}, {"formula": "Pd5Te", "space_group": "C2/m", "share_of_atoms": 0.357, "formation_energy_eV_per_atom": -0.208, "structure_is_by_analogy": true}, {"formula": "Pd3Te2", "space_group": "R32", "share_of_atoms": 0.268, "formation_energy_eV_per_atom": -0.398, "structure_is_from": "OQMD"}], "energy_above_that_mixture_meV_per_atom": 83}, "structure": {"cell": {"a": 3.999, "c": 11.977}, "sites": [["Fe", "1a", 0, 0, 0], ["Pd", "1c", 0.5, 0.5, 0], ["Pd", "2e", 0, 0.5, 0.5], ["Pd", "2h", 0.5, 0.5, 0.3292], ["Pd", "4i", 0, 0.5, 0.1533], ["Te", "2g", 0, 0, 0.3238]], "relaxed_in": "r²SCAN", "before_relaxation": {"source": "a calculated one from the Alexandria database", "space_group": "P4/mmm", "cell": {"a": 4.031, "c": 12.04}, "sites": [["Fe", "1a", 0, 0, 0], ["Pd", "1c", 0.5, 0.5, 0], ["Pd", "2e", 0, 0.5, 0.5], ["Pd", "2h", 0.5, 0.5, 0.3305], ["Pd", "4i", 0, 0.5, 0.1542], ["Te", "2g", 0, 0, 0.3223]]}}, "notes_on_the_results": {"notes": ["Through their 4 Te, Pd2 and Pd3 each share edges with 12 Pd, and corners with 20 Pd (Pd–Te–Pd 118 to 179°). Through its 2 Te, Pd4 shares edges with 3 Pd, and corners with 16 Pd (Pd–Te–Pd 59 to 179°). That count leaves out Fe.", "The formation energy is relative to ferromagnetic bcc Fe, fcc Pd (ferromagnetic in r²SCAN, unlike the real metal; the moments lower that metal by about 10 meV per Pd atom) and trigonal Te.", "The magnetic order is undecided, since the lowest states are too close to rank with confidence."]}, "run_times": {"relaxation_and_ground_state": ["The learned potential PET-OMat, first guess at the structure, which DFT may not use (12 atoms): 10 s on 4 vCPUs (Intel Xeon).", "r²SCAN single point, 3 runs (12 atoms): from 6 s (50 k-points, spin-polarised) to 15 s (256 k-points, spin-polarised, light settings) on 4 vCPUs (AMD EPYC), summing to 31 s.", "r²SCAN single point, 9 runs (spin-polarised): from 21 s (24 atoms, 128 k-points, light settings) to 98 s (48 atoms, 64 k-points, light settings) on 16 vCPUs (Intel Xeon), summing to 6.4 min.", "r²SCAN relaxation (12 atoms, 196 k-points, spin-polarised, 5 steps): 17 s on 16 vCPUs (Intel Xeon).", "r²SCAN single point with band energies (24 atoms, 324 k-points, bands at 77 k-points, spin-polarised): 1.8 min on 16 vCPUs (Intel Xeon).", "r²SCAN single point with density of states (24 atoms, 50 k-points, 400-point k-mesh for the density of states, spin-polarised): 31 s on 16 vCPUs (AMD EPYC).", "r²SCAN+SOC single point with density of states (24 atoms, 50 k-points, 400-point k-mesh for the density of states): 91 s on 16 vCPUs (AMD EPYC).", "Together these used 2.8 vCPU-hours."]}}